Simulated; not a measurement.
{"formula": "Cu2HgGeSeS3", "space_group": "Cm", "property": "point defect", "of": {"defect": "S vacancy", "site": ["S", "2a", 0.8938, 0, 0.7505]}, "method": {"name": "HSE06 supercell at one k-point, with the atoms held where r²SCAN left them after a search in PBEsol, and corrected for its size", "program": "VASP 6.6.1, with our DFT code for the band gap and the permittivities, and pydefect 0.10.1 for the correction", "known_error": "Seven anion vacancies' levels were 0.5 eV from measured ones on average."}, "notes": ["VASP then ran HSE06 on three of the defect's structures and on the perfect cell, with the atoms held. Those are the states that were stable in r²SCAN or might become so, and the hybrid hasn't tested any other charge. The valence-band top is the perfect cell's highest level, moved by r²SCAN's step from its k-point to the true top, and the gap of 0.9 eV is HSE06's by our DFT code. These values leave out spin–orbit coupling, which hardly changes the ground state's gap.", "The remaining notes are on the crystal's structure and ground state.", "r²SCAN puts Cu's and Ag's filled d levels too high, so such a compound's gap is typically 0.6 to 1.1 eV too narrow, and can close."], "caution": "Some of these results are doubtful; see the notes after them.", "structure": {"cell": {"a": 7.894, "b": 7.877, "c": 6.596, "beta": 126.21}, "sites": [["Cu", "4b", 0, 0.2351, 0], ["Hg", "2a", 0.4911, 0, 0.4839], ["Ge", "2a", 0.9815, 0, 0.4806], ["Se", "2a", 0.3548, 0, 0.7649], ["S", "2a", 0.8938, 0, 0.7505], ["S", "4b", 0.3546, 0.2751, 0.2156]], "relaxed_in": "r²SCAN", "starting_structure": "a calculated one from the Open Quantum Materials Database"}, "values": {"host_band_gap_eV": 0.94, "stable_charges": [0], "transition_levels": []}, "ground_state": {"method": "r²SCAN", "program": "our DFT code", "energy_above_hull_meV_per_atom": 24, "magnetic_order": "none"}, "notes_on_the_results": {"notes": ["Charges from +2 to −2 were calculated, in a supercell of 48 atoms whose images lie 10.3 Å apart. There, at one mean-value k-point, away from Γ, VASP relaxed 13 defect structures with PBEsol, and then, with r²SCAN, the best at each charge that the defect held. A relaxation stops, often at its first step in the second functional, once it is predicted to gain under 4 meV more in the first or 8 meV in the second, and that gain is counted. One that runs out of steps may have up to 50 meV left. The size correction (after Kumagai and Oba) uses a static permittivity of 12.9 to 16.3 by axis, from our DFT code's perturbation theory with r²SCAN. That functional gives this crystal a direct gap of only 0.24 eV, so the permittivity is a rough one, from a coarse k-mesh that avoids the points of high symmetry. Of two sites it is on the one that is lowest at a charge of +2, by 0.00 eV in PBEsol. Its other charges were started only there, and on another site its levels may differ.", "The defect is neutral at every Fermi level, with no level found in the gap. No positive state was found to be stable in the gap. No negative state was found to be stable in the gap (though the crossing (0/−1) lies only 0.25 eV inside the conduction band).", "Counting from the valence-band top, the study from r²SCAN's energies, in the same gap, has no level in the gap.", "At a charge of 0, its nearest Ge (at first 2.26 Å away) moves about 0.2 Å inwards, its 2 nearest Cu (at first 2.28 Å away) move about 0.6 Å outwards, and its nearest Hg (at first 2.57 Å away) moves about 0.95 Å inwards."]}, "run_times": {"this_property": ["Our DFT code, r²SCAN single point (8 atoms, 60 k-points): 10 s on 4 vCPUs (AMD EPYC).", "Our DFT code, HSE06 single point with band energies, 2 runs (8 atoms, 100 k-points): 84 s (bands at 3 k-points) and 1.8 min (bands at 5 k-points) on 16 vCPUs (AMD EPYC).", "Our DFT code, HSE06 single point (8 atoms, 100 k-points): 56 s on 16 vCPUs (AMD EPYC).", "Our DFT code, r²SCAN single point with band energies (8 atoms, 128 k-points, bands at 4 k-points): 15 s on 4 vCPUs (AMD EPYC).", "Our DFT code, r²SCAN DFPT permittivity and Born charges with their ground state (8 atoms, 60 k-points): 2.8 min on 16 vCPUs (AMD EPYC).", "Our DFT code, r²SCAN DFPT Γ-point phonons with their ground state (8 atoms, 60 k-points): 13 min on 16 vCPUs (AMD EPYC).", "pydefect, finite-size charge corrections, 14 runs: 2 to 3 s each on 4 vCPUs (AMD EPYC), summing to 33 s.", "Its runs, timed or not, include those on the perfect crystal, and the semilocal search for the defect's structures."]}}